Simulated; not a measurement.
{"material": "amorphous Co₆₅B₃₀Fe₅", "nominal_atomic_percent": {"B": 30.0, "Co": 65.0, "Fe": 5.0}, "how_its_cells_were_made": "The learned potential PET-OMat-S 1.0 cooled 4 melts of about 100 atoms (starting temperature 2400 to 2600 K) at 66 to 71 K/ps, with its pressure corrected to DFT's, to 45% of their starting temperature, and then to 300 K in a few ps. VASP, in r²SCAN at one k-point, with collinear spin from a ferromagnetic start, then relaxed each glass's atoms and volume at 0 K. So fast a quench leaves more disorder than a real glass has, and the composition may really crystallise or unmix.", "cell": "Number 3 of 4. One cell's values scatter about the glass's.", "atoms_in_the_cell": {"B": 30, "Co": 64, "Fe": 5}, "structure": {"method": "A learned potential's quench, relaxed in r²SCAN by VASP.", "cubic_cell_side_angstrom": 9.686, "positions_angstrom": {"B": [[4.45, 0.49, 3.57], [5.33, 4.31, 3.28], [1.5, 6.56, 0.94], [0.43, 7.24, 3.82], [2.25, 4.02, 5.5], [4.33, 2.42, 7.24], [2.97, 8.4, 8.57], [5.22, 5.31, 6.92], [1.05, 3.16, 0.38], [6.63, 3.03, 0.69], [1.85, 3.92, 8.71], [4.38, 5.46, 0.23], [3.07, 9.06, 4.0], [6.83, 9.44, 5.3], [2.79, 6.28, 2.3], [3.31, 2.74, 2.02], [4.93, 7.06, 6.2], [9.29, 9.27, 1.09], [1.58, 6.92, 6.36], [6.49, 5.75, 3.71], [9.08, 4.8, 5.32], [7.47, 2.82, 8.82], [8.94, 4.98, 1.92], [6.27, 9.11, 1.45], [5.29, 7.19, 3.82], [7.2, 9.13, 8.31], [2.64, 2.67, 4.17], [1.25, 3.83, 4.07], [1.95, 0.44, 6.5], [7.95, 9.11, 2.12]], "Co": [[4.87, 3.71, 1.34], [7.86, 5.95, 0.38], [9.28, 6.88, 8.34], [8.6, 8.63, 4.04], [4.14, 3.47, 5.62], [3.17, 4.49, 3.43], [0.94, 8.51, 7.32], [8.5, 5.93, 3.77], [8.26, 4.64, 8.16], [3.22, 8.24, 6.51], [5.74, 8.87, 6.99], [7.37, 1.02, 0.54], [6.09, 4.71, 9.09], [6.19, 3.43, 7.07], [6.9, 7.37, 2.5], [9.24, 6.94, 5.88], [2.6, 0.94, 2.79], [0.38, 5.08, 0.11], [3.14, 5.69, 6.36], [1.09, 8.36, 0.05], [3.17, 7.05, 4.18], [2.65, 4.69, 0.87], [3.05, 9.68, 0.56], [7.34, 1.29, 7.47], [5.75, 7.0, 0.46], [3.24, 1.03, 5.22], [4.48, 6.79, 8.17], [5.37, 2.15, 8.98], [6.92, 6.95, 7.9], [7.73, 8.24, 0.25], [8.96, 3.51, 3.57], [9.09, 0.15, 8.75], [6.47, 0.17, 3.33], [1.01, 5.45, 2.61], [6.8, 7.38, 5.15], [8.7, 3.18, 0.95], [8.6, 3.15, 6.3], [4.47, 8.52, 2.37], [6.93, 2.34, 2.63], [4.86, 8.78, 4.85], [0.87, 1.12, 0.87], [4.63, 2.44, 3.58], [9.31, 7.26, 1.81], [9.68, 2.63, 8.44], [4.94, 1.18, 1.52], [0.85, 1.83, 4.67], [8.02, 1.35, 4.89], [7.28, 5.36, 6.15], [3.84, 4.27, 8.23], [2.24, 2.59, 7.04], [9.68, 1.03, 6.64], [1.34, 2.96, 2.3], [5.06, 5.51, 4.92], [1.18, 5.61, 4.88], [4.74, 6.0, 2.32], [2.02, 6.43, 8.43], [3.82, 0.58, 7.71], [8.26, 8.86, 6.59], [6.99, 4.67, 2.1], [1.64, 0.74, 8.46], [5.59, 1.4, 5.72], [3.35, 7.24, 0.6], [3.06, 2.35, 9.68], [1.27, 8.89, 4.92]], "Fe": [[0.79, 4.75, 7.1], [1.78, 8.25, 2.44], [9.14, 1.12, 2.79], [6.77, 3.54, 4.68], [5.24, 9.21, 9.32]]}}, "density": {"method": "The volume that VASP's r²SCAN gave after the learned potential's quench.", "known_error": "Against 31 measured amorphous metals it was 3% high on average, and its root-mean-square error in a change was 9%.", "g_per_cm3": 7.99}}